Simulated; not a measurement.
{"formula": "Zn8As5P", "space_group": "F-43m", "property": "relaxed structure and formation energy", "method": {"name": "r²SCAN", "program": "dft", "known_error": "On compounds other than oxides and halides in our tests, it missed measured formation enthalpies by 0.06 eV per atom and volumes by 1.6% on average. Its competing phases and elements may have used any of our builds. Put on one zero, their energies agreed within 0.13 meV per atom in nine of ten, but about one magnetic run in fifty ended in another state."}, "notes": ["A learned potential took the relaxation's first steps, and DFT finished it. No distortion of lower symmetry was looked for, except any that an order of spins or orbitals brings, so the crystal may be unstable against one.", "The hull is built from a list of measured and predicted phases of these elements, in the same method. Most of those were relaxed by a learned potential and then loosely by DFT, which in a few left the potential's cell as it was.", "The states at the Fermi level are averaged over about 0.1 eV.", "A label such as Zn1 counts that element's sites, in the structure's order.", "Our list of phases has no other structure of this formula, so none was compared."], "values": {"formation_energy_eV_per_atom": -0.141, "energy_above_hull_meV_per_atom": 91, "cohesive_energy_eV_per_atom": 2.25, "band_gap_eV": 0.0, "states_at_fermi_level_per_eV_per_atom": 0.35, "unenhanced_sommerfeld_coefficient_mJ_per_K2_per_mol_of_atoms": 0.83, "density_g_per_cm3": 5.45, "volume_Å3_per_atom": 20.21, "magnetic_order": "none", "dimensions_of_bonding": 3, "is_polar": false, "nearest_neighbours_Å": {"Zn–P": 2.32, "Zn–As": 2.4}, "neighbours": {"Zn1": "1 P at 2.32 Å and 3 As at 2.55 Å [ZnPAs₃, with angles of 91 and 125°]", "Zn2": "4 As (1 at 2.40 and 3 at 2.54 Å) [ZnAs₄, with angles of 94 and 122°]", "As1": "4 Zn at 2.40 Å", "As2": "6 Zn (3 at 2.54 and 3 at 2.55 Å)", "P": "4 Zn at 2.32 Å"}, "shortest_distances_of_other_pairs_Å": {"Zn–Zn": 3.45}, "lowest_mixture_of_other_formulas": [{"formula": "Zn3As2", "space_group": "I4_1/acd", "share_of_atoms": 0.893, "formation_energy_eV_per_atom": -0.221, "structure_is_from": "the Materials Project"}, {"formula": "ZnP2", "space_group": "P4_32_12", "share_of_atoms": 0.107, "formation_energy_eV_per_atom": -0.331, "structure_is_from": "the Materials Project"}], "energy_above_that_mixture_meV_per_atom": 91}, "structure": {"cell": {"a": 10.421}, "sites": [["Zn", "16e", 0.3785, 0.3785, 0.3785], ["Zn", "16e", 0.867, 0.867, 0.867], ["As", "4a", 0, 0, 0], ["As", "16e", 0.6235, 0.6235, 0.6235], ["P", "4c", 0.25, 0.25, 0.25]], "relaxed_in": "r²SCAN", "before_relaxation": {"source": "a calculated one from the Alexandria database", "space_group": "F-43m", "cell": {"a": 10.554}, "sites": [["Zn", "16e", 0.3779, 0.3779, 0.3779], ["Zn", "16e", 0.8671, 0.8671, 0.8671], ["As", "4a", 0, 0, 0], ["As", "16e", 0.6231, 0.6231, 0.6231], ["P", "4c", 0.25, 0.25, 0.25]]}}, "notes_on_the_results": {"notes": ["Through its 3 As and 1 P, Zn1 shares edges with 3 Zn, and corners with 12 Zn (Zn–As/P–Zn 93 to 177°). Through its 4 As, Zn2 shares edges with 3 Zn, and corners with 12 Zn (Zn–As–Zn 93 to 177°).", "The formation energy is relative to hcp Zn, black As (not its usual form) and black P (measured enthalpies usually start from red P or else from white P, which lies higher).", "No lower state came from starting with parallel spins."]}, "run_times": {"relaxation_and_ground_state": ["The learned potential PET-MAD, first guess at the structure, which DFT may not use (14 atoms): 13 s on 4 vCPUs (AMD EPYC).", "r²SCAN single point, 5 runs (14 atoms): from 11 s (5×5×5 k-mesh, light settings) to 24 s (7×7×7 k-mesh) on 4 vCPUs, summing to 90 s.", "r²SCAN relaxation (14 atoms, 5×5×5 k-mesh, 4 steps): 26 s on 4 vCPUs (Intel Xeon).", "r²SCAN single point with band energies (14 atoms, 6×6×6 k-mesh, bands at 47 k-points): 10 s on 16 vCPUs (AMD EPYC).", "Together these used 11 vCPU-minutes."]}}